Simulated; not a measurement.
{"material": "amorphous Hf₅₆La₄₄ oxide", "nominal_atomic_percent": {"Hf": 20.14, "La": 15.83, "O": 64.03}, "how_its_cells_were_made": "The learned potential PET-MAD-S 1.6 cooled 6 melts of about 101 atoms (starting temperature 4300 to 4500 K) at 95 to 98 K/ps, with its pressure corrected to DFT's, to 45% of their starting temperature, and then to 300 K in a few ps. VASP, in r²SCAN+rVV10 without spin, then relaxed each glass's atoms and volume at 0 K. Springs kept the hot anions from pairing. So fast a quench leaves more disorder than a real glass has, and the composition may really crystallise or unmix.", "cell": "Number 3 of 6. One cell's values scatter about the glass's.", "atoms_in_the_cell": {"Hf": 21, "La": 16, "O": 66}, "structure": {"method": "A learned potential's quench, last relaxed in r²SCAN+rVV10 by our DFT code.", "cubic_cell_side_angstrom": 11.319, "positions_angstrom": {"Hf": [[7.37, 2.2, 4.46], [3.08, 0.35, 0.41], [7.64, 8.34, 0.71], [7.26, 7.24, 8.26], [6.38, 10.68, 2.55], [3.66, 2.07, 9.04], [11.26, 3.76, 8.09], [1.68, 8.75, 5.17], [5.78, 10.2, 8.96], [4.06, 7.79, 7.3], [6.21, 1.54, 0.22], [1.49, 0.15, 3.34], [2.47, 5.67, 1.36], [10.46, 11.27, 5.34], [1.08, 2.82, 0.59], [1.74, 8.77, 1.25], [9.34, 2.9, 10.62], [2.03, 9.31, 9.13], [2.72, 5.3, 9.28], [0.33, 0.79, 9.33], [9.52, 9.72, 9.16]], "La": [[7.83, 5.1, 2.26], [6.33, 4.83, 10.41], [11.03, 6.94, 7.0], [5.14, 7.35, 3.46], [7.84, 9.36, 5.87], [8.15, 5.19, 5.65], [10.31, 7.82, 3.26], [9.73, 11.3, 1.19], [11.15, 3.92, 3.95], [4.91, 4.06, 6.56], [10.59, 6.66, 10.87], [4.7, 7.89, 11.11], [2.0, 1.83, 6.22], [4.07, 2.93, 3.12], [8.3, 1.44, 7.75], [4.67, 10.99, 5.69]], "O": [[3.25, 7.62, 1.61], [0.93, 8.48, 10.75], [3.1, 3.52, 5.14], [0.71, 7.07, 4.92], [8.64, 7.17, 6.7], [8.76, 4.62, 11.32], [9.37, 3.6, 8.71], [1.19, 10.71, 5.47], [3.12, 0.77, 4.37], [3.92, 9.84, 7.97], [0.31, 1.68, 4.6], [2.61, 10.48, 1.94], [8.56, 0.65, 5.15], [10.71, 4.55, 6.33], [0.06, 2.77, 10.02], [11.15, 1.73, 7.49], [6.74, 5.35, 8.0], [1.41, 4.09, 2.19], [1.13, 9.16, 3.22], [6.09, 9.72, 4.31], [7.44, 2.3, 10.1], [6.36, 6.6, 1.16], [9.08, 7.07, 1.37], [9.33, 9.31, 11.14], [7.14, 6.54, 4.02], [0.61, 5.6, 8.74], [0.73, 6.94, 1.59], [3.15, 9.82, 10.83], [3.88, 5.28, 2.68], [9.96, 7.8, 8.92], [0.2, 10.15, 8.88], [2.25, 0.53, 8.79], [6.05, 3.8, 4.25], [2.93, 7.45, 9.25], [6.41, 11.21, 7.31], [6.53, 9.84, 10.78], [3.64, 8.5, 5.28], [5.94, 7.74, 6.52], [5.7, 8.98, 1.76], [4.27, 1.81, 7.13], [4.46, 3.92, 9.12], [7.56, 0.85, 1.49], [4.97, 0.72, 9.95], [9.61, 0.58, 9.9], [7.5, 7.08, 10.24], [2.07, 3.4, 8.27], [3.57, 5.84, 7.38], [7.32, 2.91, 6.33], [5.89, 0.98, 3.87], [9.53, 10.76, 7.24], [10.76, 11.11, 3.2], [8.18, 9.67, 2.27], [3.85, 5.67, 11.01], [1.7, 8.43, 7.21], [2.06, 1.6, 2.0], [0.9, 0.5, 11.29], [5.44, 8.09, 8.89], [5.93, 3.3, 0.95], [2.93, 2.29, 10.99], [4.87, 0.51, 1.39], [10.09, 9.28, 5.13], [7.67, 9.33, 8.39], [10.41, 2.45, 1.04], [1.48, 4.75, 11.05], [9.71, 5.71, 3.84], [8.8, 3.28, 3.68]]}}, "density": {"method": "The volume that VASP's r²SCAN+rVV10 gave after the learned potential's quench.", "known_error": "It was 4% from the measured density (root mean square) in 45 oxide glasses and dense films.", "g_per_cm3": 8.05}, "thermal_conductivity": {"method": "Calculated by the harmonic theory of Allen and Feldman, in r²SCAN+rVV10 without spin, by our plane-wave PAW DFT code. That relaxed the cell's atoms again at its volume, to 0.003 eV/Å, and found its force constants by perturbation theory, at 500 eV and Γ. They were interpolated to 4×4×4 wavevectors, with the long-ranged forces of the Born charges. A mode's diffusivity sums its couplings to the others by the heat flux, and we gave that sum's delta function a Gaussian's standard deviation of 0.94 meV, which is four spacings of the lower half of the modes. The modes have Bose–Einstein statistics, and the structure is frozen at every temperature. Anharmonicity, the long free paths of sound waves, any electrons' heat and a film's interfaces are left out.", "known_error": "It usually reads low, and it failed its check on films. For about 55 bulk oxide glasses at room temperature, it gave a median 0.8 of the measured value, and 0.65 to 1.1 for eight in ten. About a quarter of those were measured as diffusivities, which we multiplied by our own heat capacities. For 19 oxide and nitride films the median was 0.8 too, but that range was 0.5 to 1.6, and it predicted the changes between one laboratory's films no better than assuming none. In–Zn and In–Ga–Zn oxides read 0.45 to 0.75, and no oxide of Hf or Zr could be checked. Other temperatures are nearly unchecked, and the cold values can be much lower still, as Si₃N₄'s was at 100 K.", "at_300_k_w_per_m_k": 0.772, "along_x_y_and_z_at_300_k_w_per_m_k": [0.764, 0.761, 0.79], "by_temperature_w_per_m_k": {"100 K": 0.411, "150 K": 0.552, "200 K": 0.654, "250 K": 0.724, "300 K": 0.772, "400 K": 0.83, "500 K": 0.861, "600 K": 0.879}}, "dielectric_response": {"method": "Perturbation theory in r²SCAN+rVV10 by our DFT code, on a shifted 2×2×2 mesh, with the ions' part from the harmonic modes at Γ. One soft mode can dominate that part in a cell.", "known_error": "These weren't themselves checked against measurements. In 356 oxide cells both constants were a median 2% above those of a method in VASP, whose static constant erred by about 25% against measured oxides. That one was 1.6 to 1.8 times too high for five of nine films with much La or Zr, and only 0.4 to 0.6 of the four highest measured constants, those of Nb₂O₅, SrTa₂O₆, LaLuO₃ and a bismuth borate.", "electronic_dielectric_constant": 4.33, "static_dielectric_constant": 26.0, "mean_born_charges_e": {"Hf": 4.75, "La": 4.21, "O": -2.53}}, "run_times": ["r²SCAN+rVV10 relaxation, perturbation theory with a field and Allen–Feldman sums in our DFT code (103 atoms): 946 s on 16 vCPUs (AMD EPYC)."]}